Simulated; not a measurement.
{"material": "amorphous Al₀.₇La₀.₃O₁.₅ on Si", "family": "amorphous insulators on silicon, germanium and other cubic channels", "design": {"channel": "Si", "host": "Al", "guest": "La", "share": 0.3, "nitrogen": 0}, "what": "one cell of amorphous Al₀.₇La₀.₃O₁.₅", "formula": "Al31La13O66", "method": "Quenched from the melt with the learned potential PET-MAD, which also gave the vibrations, and relaxed with its cell in r²SCAN (our DFT code). The gap with vibrations is from one snapshot, so its difference from the gap at rest is noisy. A gap is at Γ. It passes over one filled level for every 20 anions, and up to as many empty ones that are spread over fewer than ten atoms. Our DFT code is version 0.2.0, and VASP is version 6.6.1, in our patched build r10. PET-MAD gives forces in two ways, as the gradient of its energy and by a quicker direct prediction, which needn't agree with it. This cell was quenched with the gradient, and the glasses in the method's own check against measurements with the direct forces. The optical permittivity is from r²SCAN in VASP.", "check_against_measurements": {"summary": "This method failed its check, against internal photoemission from one group on 12 channels and photoemission from seven groups on silicon. Between channels, a change in the insulator's conduction edge over the channel's valence edge was 0.68 eV off (root mean square), where 0.5 was allowed and predicting no change gives 0.70. A change of insulator was 0.69 eV off for electrons, against 0.64, and 0.87 for holes, against 0.92. Without silica, both were about twice as far off as predicting no change. Against internal photoemission, the conduction edges of insulators other than silica lay 0.5 eV too low on silicon, on average, and 0.5 eV too high on germanium. Barriers for holes were 0.7 eV too high on average, and Al₂O₃'s and HfO₂'s on silicon 0.9 to 2.3 eV too high. Nine of the alloy channels weren't compared, SiGe among them. The channel's gap, which the barrier for electrons subtracts, is unchecked, as are the density, the permittivity and the bonds.", "properties": {}}, "caveats": ["By our own rule, a cell is partly crystallised if its cations' strongest Bragg peak is over half a perfect crystal's. Glassy ones have 0.15 to 0.4 of it, and some lie between.", "The hybrid's gaps of these glasses can miss those of real films by about 2 eV either way. Silica's is 9.9 eV against a measured 8.9 (Afanas'ev and Stesmans, 2000)."], "quench_ps": 13.8, "partly_crystallised": false, "density_g_cm3": 4.181, "optical_permittivity_zz": 3.143, "gap_ev": {"r2scan": 4.365, "hse06": 5.416, "dielectric_dependent_pbe0": 6.793, "dielectric_dependent_pbe0_with_vibrations": 6.398}, "cations": {"Al": {"anions_around": 4.323, "median_bond_angstrom": 1.783}, "La": {"anions_around": 7.0, "median_bond_angstrom": 2.498}}, "largest_force_left_ev_angstrom": 0.06, "structure_from_learned_potential": {"lattice_angstrom": [[11.359, 0.0, 0.0], [0.0, 11.359, 0.0], [0.0, 0.0, 11.359]], "sites_fractional": [["Al", 0.1913, 0.2411, 0.1189], ["O", 0.2853, 0.3959, 0.7838], ["O", 0.6583, 0.5247, 0.2086], ["Al", 0.0125, 0.2323, 0.9573], ["O", 0.5333, 0.0982, 0.1732], ["O", 0.5775, 0.5868, 0.002], ["O", 0.7662, 0.5799, 0.5851], ["La", 0.8645, 0.1257, 0.6162], ["O", 0.5039, 0.2755, 0.6233], ["O", 0.3394, 0.5384, 0.5967], ["O", 0.711, 0.7982, 0.4849], ["O", 0.1094, 0.6849, 0.5352], ["O", 0.1779, 0.9742, 0.1253], ["O", 0.6661, 0.8003, 0.7187], ["La", 0.9369, 0.7875, 0.9137], ["Al", 0.8269, 0.9571, 0.3246], ["La", 0.4379, 0.5185, 0.1141], ["O", 0.4165, 0.0597, 0.6406], ["Al", 0.2006, 0.6528, 0.9997], ["Al", 0.5187, 0.136, 0.56], ["O", 0.501, 0.3383, 0.212], ["Al", 0.8055, 0.0603, 0.9495], ["Al", 0.7197, 0.5903, 0.0708], ["O", 0.9955, 0.5168, 0.669], ["La", 0.9199, 0.2456, 0.2707], ["O", 0.1798, 0.2615, 0.951], ["O", 0.9264, 0.0326, 0.235], ["O", 0.9902, 0.4189, 0.1717], ["O", 0.2523, 0.7871, 0.9455], ["Al", 0.1019, 0.0626, 0.7729], ["Al", 0.4568, 0.2301, 0.0991], ["O", 0.213, 0.1467, 0.7015], ["O", 0.9983, 0.8304, 0.1062], ["O", 0.2129, 0.3164, 0.5206], ["Al", 0.5372, 0.0166, 0.0052], ["Al", 0.2288, 0.8204, 0.786], ["O", 0.2948, 0.5529, 0.9248], ["La", 0.6396, 0.4281, 0.6655], ["O", 0.2486, 0.8077, 0.356], ["O", 0.2237, 0.0707, 0.4518], ["O", 0.2716, 0.6568, 0.1364], ["Al", 0.6948, 0.8427, 0.1128], ["Al", 0.6267, 0.3934, 0.2885], ["O", 0.5072, 0.548, 0.7703], ["O", 0.5853, 0.4523, 0.4253], ["Al", 0.8851, 0.4775, 0.5614], ["Al", 0.9233, 0.7437, 0.206], ["Al", 0.6486, 0.9539, 0.7467], ["La", 0.3475, 0.7406, 0.5363], ["O", 0.1012, 0.7332, 0.7839], ["Al", 0.948, 0.5029, 0.0457], ["O", 0.5143, 0.1619, 0.9647], ["O", 0.8687, 0.6193, 0.1368], ["Al", 0.2573, 0.9303, 0.0022], ["Al", 0.6265, 0.9268, 0.472], ["Al", 0.0295, 0.6668, 0.6674], ["O", 0.5692, 0.7839, 0.1775], ["Al", 0.2725, 0.044, 0.6001], ["O", 0.0215, 0.9995, 0.6593], ["O", 0.0059, 0.1788, 0.8089], ["O", 0.0491, 0.1706, 0.1007], ["O", 0.6939, 0.9827, 0.0396], ["O", 0.9049, 0.7573, 0.6711], ["O", 0.955, 0.4921, 0.4269], ["O", 0.4024, 0.9489, 0.0496], ["O", 0.4995, 0.1482, 0.4096], ["O", 0.3209, 0.1715, 0.1533], ["O", 0.0003, 0.1915, 0.4533], ["O", 0.8416, 0.207, 0.9895], ["O", 0.6385, 0.0283, 0.5966], ["O", 0.7941, 0.475, 0.9987], ["O", 0.8384, 0.3353, 0.5937], ["Al", 0.3525, 0.5475, 0.7571], ["O", 0.7097, 0.2604, 0.295], ["La", 0.608, 0.678, 0.3447], ["La", 0.4053, 0.2133, 0.804], ["La", 0.5297, 0.7275, 0.871], ["O", 0.0529, 0.6089, 0.9927], ["O", 0.3451, 0.7168, 0.7475], ["La", 0.1071, 0.342, 0.6955], ["La", 0.3587, 0.9884, 0.2598], ["O", 0.6839, 0.0137, 0.3506], ["O", 0.7115, 0.3215, 0.8095], ["O", 0.1654, 0.5542, 0.3241], ["O", 0.5412, 0.9489, 0.8568], ["O", 0.4902, 0.8659, 0.4364], ["O", 0.193, 0.9709, 0.861], ["O", 0.8799, 0.9694, 0.4669], ["Al", 0.8104, 0.3446, 0.9185], ["Al", 0.7648, 0.733, 0.6153], ["O", 0.1504, 0.2851, 0.2867], ["O", 0.9707, 0.3811, 0.9263], ["La", 0.3848, 0.4097, 0.4561], ["O", 0.9438, 0.9927, 0.971], ["Al", 0.1294, 0.4341, 0.2322], ["O", 0.2218, 0.4073, 0.1114], ["Al", 0.6077, 0.1413, 0.2994], ["Al", 0.0463, 0.6116, 0.4112], ["La", 0.063, 0.8951, 0.4836], ["Al", 0.0207, 0.9924, 0.1128], ["O", 0.3998, 0.61, 0.3441], ["O", 0.7399, 0.7448, 0.9997], ["O", 0.7931, 0.8302, 0.2372], ["O", 0.7715, 0.0284, 0.8012], ["Al", 0.2645, 0.3969, 0.949], ["O", 0.9881, 0.7359, 0.3431], ["O", 0.2374, 0.8946, 0.6356], ["Al", 0.2679, 0.6729, 0.2852], ["Al", 0.1503, 0.2111, 0.4297], ["O", 0.4055, 0.3457, 0.9921]]}, "structure_after_r2scan": {"lattice_angstrom": [[11.94, -0.112, 0.227], [-0.112, 10.967, 0.026], [0.227, 0.026, 11.224]], "sites_fractional": [["Al", 0.1926, 0.1999, 0.1106], ["O", 0.3011, 0.3735, 0.7918], ["O", 0.6642, 0.5292, 0.1947], ["Al", 0.9878, 0.2339, 0.956], ["O", 0.5227, 0.0913, 0.1802], ["O", 0.5949, 0.5969, 0.9813], ["O", 0.7664, 0.5725, 0.5922], ["La", 0.8741, 0.1479, 0.6438], ["O", 0.5023, 0.2628, 0.6405], ["O", 0.3053, 0.5208, 0.6064], ["O", 0.7222, 0.7988, 0.4822], ["O", 0.108, 0.6675, 0.5297], ["O", 0.1732, 0.0124, 0.1202], ["O", 0.6783, 0.802, 0.719], ["La", 0.9541, 0.7836, 0.9369], ["Al", 0.8231, 0.9748, 0.3353], ["La", 0.459, 0.5361, 0.1125], ["O", 0.4032, 0.0378, 0.6226], ["Al", 0.2058, 0.6429, 0.0067], ["Al", 0.5131, 0.1258, 0.565], ["O", 0.5025, 0.3455, 0.2261], ["Al", 0.7958, 0.0649, 0.9537], ["Al", 0.7269, 0.6056, 0.0586], ["O", 0.9826, 0.4966, 0.6689], ["La", 0.9051, 0.2771, 0.3355], ["O", 0.2448, 0.2124, 0.9557], ["O", 0.9212, 0.0588, 0.2468], ["O", 0.9754, 0.4202, 0.1865], ["O", 0.2178, 0.7919, 0.9519], ["Al", 0.1077, 0.0717, 0.7708], ["Al", 0.4505, 0.2378, 0.1122], ["O", 0.2113, 0.1461, 0.6791], ["O", 0.0058, 0.8494, 0.1243], ["O", 0.2424, 0.3051, 0.487], ["Al", 0.531, 0.0205, 0.0159], ["Al", 0.2167, 0.8149, 0.7855], ["O", 0.2948, 0.5479, 0.9192], ["La", 0.635, 0.419, 0.6587], ["O", 0.2583, 0.7974, 0.3495], ["O", 0.2125, 0.0552, 0.439], ["O", 0.2904, 0.6544, 0.1305], ["Al", 0.7003, 0.8536, 0.1178], ["Al", 0.633, 0.3966, 0.2808], ["O", 0.4979, 0.5501, 0.7414], ["O", 0.5969, 0.4611, 0.4224], ["Al", 0.876, 0.4645, 0.5639], ["Al", 0.9203, 0.7556, 0.2159], ["Al", 0.6534, 0.9587, 0.751], ["La", 0.3322, 0.7267, 0.5354], ["O", 0.093, 0.7221, 0.7781], ["Al", 0.9493, 0.507, 0.057], ["O", 0.5054, 0.1699, 0.9734], ["O", 0.8713, 0.633, 0.1341], ["Al", 0.2476, 0.9411, 0.0004], ["Al", 0.6274, 0.919, 0.4828], ["Al", 0.0243, 0.6514, 0.663], ["O", 0.5791, 0.7816, 0.1773], ["Al", 0.2659, 0.0331, 0.5846], ["O", 0.0132, 0.9939, 0.6845], ["O", 0.027, 0.1981, 0.8084], ["O", 0.0456, 0.1766, 0.0804], ["O", 0.6835, 0.9967, 0.0455], ["O", 0.914, 0.7529, 0.6419], ["O", 0.9538, 0.4837, 0.4291], ["O", 0.3886, 0.952, 0.0435], ["O", 0.5022, 0.1576, 0.4148], ["O", 0.3218, 0.1841, 0.1853], ["O", 0.0271, 0.2198, 0.5088], ["O", 0.8339, 0.2206, 0.9684], ["O", 0.6268, 0.0255, 0.6047], ["O", 0.8081, 0.4995, 0.9793], ["O", 0.8103, 0.323, 0.529], ["Al", 0.3486, 0.5367, 0.7583], ["O", 0.7054, 0.2593, 0.2822], ["La", 0.6089, 0.679, 0.3511], ["La", 0.3859, 0.1698, 0.8131], ["La", 0.5262, 0.7284, 0.8509], ["O", 0.0627, 0.61, 0.0169], ["O", 0.338, 0.7206, 0.7525], ["La", 0.1468, 0.3587, 0.6611], ["La", 0.3476, 0.9865, 0.2621], ["O", 0.6783, 0.0126, 0.3579], ["O", 0.7787, 0.3437, 0.762], ["O", 0.1546, 0.5467, 0.3061], ["O", 0.5433, 0.9546, 0.8594], ["O", 0.5024, 0.8388, 0.4556], ["O", 0.2023, 0.9795, 0.8514], ["O", 0.875, 0.0002, 0.4772], ["Al", 0.8328, 0.3694, 0.8976], ["Al", 0.7731, 0.732, 0.6121], ["O", 0.122, 0.2641, 0.283], ["O", 0.9791, 0.3916, 0.9378], ["La", 0.4065, 0.3888, 0.4409], ["O", 0.9262, 0.9995, 0.9819], ["Al", 0.1168, 0.4144, 0.219], ["O", 0.1981, 0.3844, 0.0936], ["Al", 0.6048, 0.1378, 0.2992], ["Al", 0.0448, 0.6054, 0.4024], ["La", 0.0392, 0.8907, 0.5074], ["Al", 0.0089, 0.0159, 0.1192], ["O", 0.3929, 0.5902, 0.3424], ["O", 0.7548, 0.7627, 0.0015], ["O", 0.7959, 0.8451, 0.2401], ["O", 0.7655, 0.0402, 0.8039], ["Al", 0.2802, 0.3787, 0.9559], ["O", 0.9794, 0.7356, 0.3519], ["O", 0.2198, 0.8843, 0.6294], ["Al", 0.2698, 0.6555, 0.2817], ["Al", 0.1515, 0.2027, 0.423], ["O", 0.4134, 0.3657, 0.0174]]}, "run_times": ["r²SCAN and HSE06 on the channel's crystal in our DFT code (8 atoms): 26 s on 16 vCPUs (Intel Xeon).", "melt and quench of the insulator on the channel with PET-MAD, 10 runs (229 atoms): 873 to 1,514 s each on 16 vCPUs (AMD EPYC, Intel Xeon).", "r²SCAN relaxation of the stack in our DFT code, 10 runs (229 atoms): 102 to 176 s each on 16 vCPUs (AMD EPYC, Intel Xeon).", "melt, quench and vibrations of the glass with PET-MAD, on its energy's gradient, 6 runs (110 atoms): 4,251 to 4,314 s each on 4 vCPUs (AMD EPYC).", "r²SCAN relaxation of the glass in our DFT code, 6 runs (110 atoms): 75 to 379 s each on 16 vCPUs (AMD EPYC, Intel Xeon).", "levels of the glass in our DFT code, once with HSE06 and twice with dielectric-dependent PBE0, 6 runs (110 atoms): 180 to 323 s each on 16 vCPUs (AMD EPYC)."]}